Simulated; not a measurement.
{"material": "amorphous Sb₁₀Ge₇Se₈₃", "nominal_atomic_percent": {"Ge": 7.0, "Sb": 10.0, "Se": 83.0}, "how_its_cells_were_made": "A learned potential (a NEP) cooled 6 melts of about 100 atoms (starting temperature 1200 K) at 0.7 K/ps, under 0.3 GPa, and another, PET-MAD, annealed them. VASP, in r²SCAN+rVV10 without spin, then relaxed each glass's atoms and volume at 0 K. The melts were cooled under a load, which was chosen to bring six trial glasses near their measured densities. So fast a quench leaves more disorder than a real glass has, and the composition may really crystallise or unmix.", "cells": 6, "density": {"method": "The volume that VASP's r²SCAN+rVV10 gave after the learned potential's quench.", "known_error": "It was about 4% under the measured density in 32 chalcogenide glasses and films.", "g_per_cm3": 4.48}, "thermal_conductivity": {"method": "Calculated by the harmonic theory of Allen and Feldman, in r²SCAN+rVV10 without spin, by our plane-wave PAW DFT code. That relaxed each cell's atoms again at its volume, to 0.003 eV/Å, and found its force constants by perturbation theory, at 300 eV and Γ. They were interpolated to 4×4×4 wavevectors, with the long-ranged forces of the Born charges. Those forces are left out in cells 1, 2 and 5, where the filled and empty levels at that k-point, which may be a defect's, lie within 0.5 eV, and the levels there are smeared by 0.05 eV. A mode's diffusivity sums its couplings to the others by the heat flux, and we gave that sum's delta function a Gaussian's standard deviation of 0.34 to 0.35 meV, which is four spacings of the lower half of the modes. The modes have Bose–Einstein statistics, and the structure is frozen at every temperature. Anharmonicity, the long free paths of sound waves, any electrons' heat and a film's interfaces are left out.", "known_error": "It usually reads low, and it failed its check on changes. For about 35 chalcogenide glasses and films at room temperature, it gave a median of about 0.75 of the measured value, and 0.6 to 1.15 for eight in ten. Most bulk selenides read about 0.7, as did Ge₂Sb₂Te₅, the best-measured film, while one laboratory's films and two Te-rich glasses mostly read high. It followed the changes among bulk Ge–Ga–Se glasses, but among like tellurides it did worse than assuming none. Other temperatures are unchecked, and many such glasses soften or crystallise below 600 K.", "numerical_tests": "In tests on about ten chalcogenide cells, another k-point moved the value at 300 K by up to 4%, and the recommended 500 eV by about 1% at most. Leaving out the Born charges' forces lowered it by 2 to 6%. VASP's force constants, with our own sum, gave 7% more in one cell. Twice the atoms moved GeSe₂'s by −1 ± 3%.", "cautions": ["Some of these results are doubtful; see the notes after them."], "at_300_k_w_per_m_k": 0.137, "its_standard_error_over_the_cells": 0.002, "by_cell_at_300_k_w_per_m_k": {"1": 0.141, "2": 0.135, "3": 0.136, "4": 0.13, "5": 0.136, "6": 0.142}, "thermal_diffusivity_at_300_k_mm2_per_s": 0.106, "by_temperature_w_per_m_k": {"100 K": 0.127, "150 K": 0.133, "200 K": 0.135, "250 K": 0.136, "300 K": 0.137, "400 K": 0.137, "500 K": 0.138, "600 K": 0.138}, "notes_on_the_results": {"cautions": ["In cells 1 and 2, some interpolated modes away from Γ are imaginary, and are left out."]}}, "minimum_thermal_conductivity": {"method": "Cahill and Pohl's formula, for comparison, with the speeds of sound from Voigt's averages of VASP's r²SCAN+rVV10 elastic constants. For those a learned potential proposed how the ions follow a strain.", "known_error": "It reads high. For about 35 chalcogenides, the value at 300 K was a median 1.3 times the measured one, and 1.1 to 2.1 for eight in ten. Such cells' Young's moduli average about 14% under the measured ones, so the speeds are probably a little low.", "longitudinal_and_transverse_speeds_km_per_s": [2.08, 1.09], "at_300_k_w_per_m_k": 0.24, "at_high_temperature_w_per_m_k": 0.24}, "thermodynamics": {"method": "Our harmonic sums over the same r²SCAN+rVV10 modes of our DFT code, at constant volume.", "known_error": "They weren't checked against measurements. They leave out anharmonicity, expansion, the glass transition and the configurational entropy.", "heat_capacity_j_per_g_k": {"100 K": 0.219, "150 K": 0.255, "200 K": 0.273, "250 K": 0.282, "300 K": 0.288, "400 K": 0.293, "500 K": 0.296, "600 K": 0.298}, "vibrational_entropy_at_300_k_j_per_k_and_mole_of_atoms": 44.0, "zero_point_energy_mev_per_atom": 24.4}, "vibrations": {"method": "Our sums over the same harmonic r²SCAN+rVV10 modes and Allen–Feldman diffusivities of our DFT code, with the cells pooled. A participation ratio is 1 where all atoms share a mode's energy equally.", "known_error": "They weren't checked against measurements. In four cells of various glasses, VASP's wavenumbers agreed within about 5 cm⁻¹ (root mean square). So small a cell describes the lowest band poorly, and overstates a localised mode's participation ratio.", "columns": ["per cent of the modes", "their mean diffusivity in mm²/s", "per cent of the conductivity at 300 K", "their mean participation ratio at Γ", "per cent of the infrared intensity at Γ, by the Born charges of cells 3, 4 and 6"], "by_wavenumber_per_cm": {"0 to 20": [3.7, 0.417, 15.2, 0.43, 0.6], "20 to 40": [10.6, 0.253, 26.3, 0.48, 2.4], "40 to 60": [12.1, 0.182, 21.6, 0.47, 3.3], "60 to 80": [11.6, 0.135, 15.4, 0.45, 5.2], "80 to 100": [10.0, 0.099, 9.6, 0.41, 5.6], "100 to 120": [9.0, 0.066, 5.8, 0.32, 5.0], "120 to 140": [5.3, 0.032, 1.6, 0.2, 4.1], "140 to 160": [1.4, 0.014, 0.2, 0.07, 4.0], "160 to 180": [2.0, 0.016, 0.3, 0.07, 6.9], "180 to 200": [5.5, 0.017, 0.9, 0.11, 13.6], "200 to 220": [5.3, 0.017, 0.8, 0.1, 10.8], "220 to 240": [5.2, 0.011, 0.5, 0.09, 6.2], "240 to 260": [6.9, 0.014, 0.8, 0.1, 10.9], "260 to 280": [7.2, 0.012, 0.7, 0.09, 10.5], "280 to 300": [3.3, 0.007, 0.2, 0.05, 8.3], "300 to 320": [0.9, 0.005, 0.0, 0.05, 2.7]}}, "dielectric_response": {"method": "Perturbation theory in r²SCAN+rVV10 by our DFT code, on one shifted k-point, with the ions' part from the harmonic modes at Γ. One soft mode can dominate that part in a cell, so these are medians over cells 3, 4 and 6.", "known_error": "These weren't checked against measurements, and defect levels in a quenched cell's gap can inflate them. In 99 chalcogenide cells the electronic constant was a median 6% above that of a method in VASP, and the static one 9%. In cell 3, the program warned that the k-points may be too few for this response.", "electronic_dielectric_constant": 8.16, "static_dielectric_constant": 13.0, "mean_born_charges_e": {"Ge": 2.51, "Sb": 2.56, "Se": -0.52}}, "run_times": ["r²SCAN+rVV10 relaxation, perturbation theory and Allen–Feldman sums in our DFT code, 3 runs (100 atoms): 1,035 to 1,339 s each on 16 vCPUs (AMD EPYC).", "r²SCAN+rVV10 relaxation, perturbation theory with a field and Allen–Feldman sums in our DFT code, 3 runs (100 atoms): 1,181 to 1,559 s each on 16 vCPUs (AMD EPYC)."]}